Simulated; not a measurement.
{"property": "hyperfine couplings of a paramagnetic defect, as ESR and ENDOR would see them", "host": "hexagonal La₂O₃", "formula": "La2O3", "defect": "Si on a site of La next to a vacancy of La", "symbol": "Si_La–v_La", "charge": -1, "spin_S": "1/2", "method": "Every coupling is calculated by DFT, and not measured, in the plane-wave PAW program VASP 6.6.1 (a patched build), with the tensors as in Szász, Hornos, Marsman and Gali (Phys. Rev. B 88, 075202). Each is under its method's name: the screened hybrid HSE06; DD-PBE0, an unscreened hybrid with a share of 1/ε∞ = 0.225 of exact exchange (with ε∞ from r²SCAN in our DFT code); the meta-GGA r²SCAN; or the GGA PBEsol. With less exact exchange a trapped carrier tends to spread further. The cell has 120 sites, on r²SCAN's lattice from our DFT code, with the Γ point alone, a cutoff of 400 eV and the PAW files La_GW, O and Si_GW. The starting structure and the spin came from an earlier search over sites, shapes and spins, in r²SCAN and HSE06 in our DFT code. HSE06 relaxed it at that spin, aiming at forces under 0.05 eV/Å. Each method was then made self-consistent at that one structure and spin, from HSE06's orbitals. The contact term includes VASP's perturbative term for the core's polarisation at O, which VASP finds with a GGA's potential in every method. It leaves out the frozen core's polarisation at La and Si. No quadrupole coupling is given for La, as the field gradient there depends too much on the PAW file or on spin–orbit coupling. The calculation is scalar-relativistic, with no spin–orbit coupling, and so has no g shift and no orbital term. It has no vibrations either. Nuclear spins, moments and abundances are from EasySpin's table, after Stone (IAEA INDC(NDS)-0658 and 0650).", "lab_check": "For nuclei other than transition-metal guests' own, the method passed its check against 73 measured couplings of 45 centres: HSE06's median error in a coupling's size was 7%, with 65 within 30%. DD-PBE0's was 7%, r²SCAN's 10% and PBEsol's 19%. HSE06's median error in 16 measured quadrupole couplings' sizes was 8%, and 58 of 71 centres had the point group of their source's model. Signs weren't checked, and many of the measured values were read from abstracts or from others' tables. Another 8 measured centres have no finished calculation.", "known_error": "In tests in HSE06 on a few centres, the largest coupling of the atom with the most spin changed by up to 7% in a cell twice as large (5 centres, in SiC, AlN, Si₃N₄ and HfO₂), by up to 3% with a higher cutoff and finer grids (9 centres), and by under 1% when relaxed further (10). In the first two of those tests, weaker couplings changed by up to 11% and 6%. All of those were at the Γ point. For five more centres in smaller cells of InGaZnO₄, In₂O₃ and ZnO, three of them at a mean-value point, the higher cutoff and finer grids changed none by over 4%. In narrower gaps the spin reaches further, and the errors are larger: for Se⁺ in Si, in PBEsol, 512 sites on a mesh changed the nearest Si's coupling by about 20%, and a weaker one by over a factor of two. Each PAW file was tested on a few small radicals or free ions, against all-electron X2C in PySCF in the same functional, with the coupling's operator by our own code. Each isotope below has VASP's error in a for the worst test with s-like spin, and for the worst with pure p or d spin, whose a comes from polarisation alone, where there was such a test. Those errors are percentages of the all-electron HSE06 value, and a positive one lies on the side away from zero. With p or d spin, much of r²SCAN's and PBEsol's difference from HSE06 in a is this error in the core's treatment, so b and the atoms' spins compare the functionals more fairly. The field gradients weren't tested in that way. Quadrupole couplings of B, Zn, Ga, Ge and In may be somewhat off. Searching 61 defects again, with three times the random moves, found a lower state at 7 of their 183 stable charges (4%).", "definitions": "Couplings are for H = S·A·I, with the state's whole spin S, and include the sign of the isotope's magnetic moment. The isotropic part a is the contact term. The axial part b is half of the dipolar principal value of largest size, so an axial tensor has a + 2b along its axis and a − b across it. At g = 2, 28.0 MHz splits a line by 1 mT. Vzz is the electric field gradient's principal value of largest size, and η is |Vxx − Vyy|/|Vzz|. In the methods other than HSE06, b and Vzz are from the principal values whose axes lie nearest to HSE06's. An atom's spin is the net spin, in electrons, of all the space that is nearer to it than to any other atom, so a vacancy's is shared among its neighbours. The parts by angular momentum are those within its PAW sphere, which misses much of a diffuse orbital and can take in some of a neighbour's. Places are in Å from the defect's middle. They and the axes are in the Cartesian frame of the primitive cell below. A small v is a vacancy.", "notes": ["In the search this charge was never the lowest, at any Fermi level in the gap, so it would be seen only out of equilibrium, as after light or irradiation."], "structure_in_HSE06": {"in_words": "One Si lies 0.95 Å from a 7-fold site of La, with 4 O at 1.63 to 1.68 Å and 1 La at 3.25 Å. A 7-fold site of La is empty, 4.13 Å from the Si. Of the host's other atoms, these have drawn together: La–O from 3.68 to 2.73 Å.", "atoms_as_element_x_y_z_spin": ["Si 1.00 1.74 -0.47 0.00", "O 1.12 0.14 -0.20 0.00", "O -0.42 2.49 -0.11 0.00", "O 2.38 2.59 -0.14 0.00", "O 0.97 1.76 -2.16 0.00", "O -1.00 -4.13 -0.25 0.00", "O -3.16 -0.47 -0.27 0.00", "O 1.29 -2.80 2.07 0.00", "O -3.25 -2.98 2.17 0.00", "O -1.45 0.81 2.34 0.76", "La 1.00 -0.57 -2.75 0.00", "La 3.01 2.83 -2.83 0.00", "O -1.01 -1.68 -2.81 0.00", "La -1.03 2.92 -2.81 0.00", "O -0.99 -1.68 4.05 0.00", "La -1.04 -3.92 3.39 0.00", "O 0.86 4.38 2.09 0.00", "O 3.24 0.33 2.11 0.00", "La 1.01 -0.59 3.42 0.00", "La -3.08 -0.71 3.44 -0.01", "La -1.03 -4.01 -2.57 0.00", "O -2.90 1.67 4.05 0.24"]}, "spin_on_all_atoms_by_element": {"HSE06": {"La": -0.02, "O": 1.02, "Si": 0.0}, "DD-PBE0": {"La": -0.02, "O": 1.02, "Si": 0.0}, "r²SCAN": {"La": -0.02, "O": 1.02, "Si": 0.0}, "PBEsol": {"La": -0.01, "O": 1.01, "Si": 0.0}}, "isotopes": {"²⁹Si": {"I": "1/2", "γ/2π_MHz/T": -8.465, "natural_abundance_percent": 4.6832, "tests_on_radicals": {"with s-like spin": {"all_electron_a_in_HSE06_MHz": -416, "VASP's_error_percent": {"HSE06": 1, "r²SCAN": -5, "PBEsol": 2}}, "with pure p spin": {"all_electron_a_in_HSE06_MHz": -145, "VASP's_error_percent": {"HSE06": 3, "r²SCAN": -15, "PBEsol": 8}}, "VASP's_error_in_b_in_HSE06_percent": -1}}, "¹⁷O": {"I": "5/2", "γ/2π_MHz/T": -5.774, "Q_barn": -0.0256, "natural_abundance_percent": 0.038, "tests_on_radicals": {"with s-like spin": {"all_electron_a_in_HSE06_MHz": -275, "VASP's_error_percent": {"HSE06": 3, "r²SCAN": 15, "PBEsol": 6}}, "with pure p spin": {"all_electron_a_in_HSE06_MHz": -58.8, "VASP's_error_percent": {"HSE06": 5, "r²SCAN": 69, "PBEsol": 19}}, "VASP's_error_in_b_in_HSE06_percent": 2}}, "¹³⁹La": {"I": "7/2", "γ/2π_MHz/T": 6.061, "Q_barn": 0.2, "natural_abundance_percent": 99.91, "tests_on_radicals": {"with pure d spin": "none", "with s-like spin": {"all_electron_a_in_HSE06_MHz": 2920, "VASP's_error_percent": {"HSE06": -8, "r²SCAN": -11, "PBEsol": -17}}, "VASP's_error_in_b_in_HSE06_percent": -2}}}, "about_the_shells": "No symmetry was imposed on the runs. The approximate point group has those of the crystal's operations that keep the nearby atoms within 0.07 Å (0.2 Å in a flexible network, if its bonds match), and the main spins and their couplings within 15%, in HSE06 or on a mesh if one was run. Spins and tensors are averaged over it, since the supercell and its k-point often have less symmetry than the defect. Where they split like nuclei by more than that, the group found is too low. A shell is the nuclei of one element that lie about as far from the defect's middle and whose principal values match within about 5% of the largest, by symmetry or by chance. Its values are their mean, and its place, neighbours and axis are those of one of them. Only the defect's own atoms, those with the most spin and the most strongly coupled are given, and none that lies nearly as close to the defect's image in the next cell. The values are for one frozen structure, whose spin can be gathered on fewer atoms than ESR finds. A real centre that hops or tunnels between like distortions shows their average, and one on another of the host's sites may differ.", "approximate_point_group": "C1", "shells": [{"nucleus": "²⁹Si", "count": 1, "role": "the defect's own", "place_Å": "1.00 1.74 -0.47", "from_the_nearest_atom_with_the_most_spin_Å": 3.85, "neighbours": "4 O at 1.63 to 1.68 Å and 1 La at 3.25 Å", "spin_on_each_atom": {"HSE06": 0.0, "DD-PBE0": 0.0, "r²SCAN": 0.0, "PBEsol": 0.0}, "isotropic_a_MHz": {"HSE06": 0.23, "DD-PBE0": 0.22, "r²SCAN": 0.34, "PBEsol": 0.33}, "axial_b_MHz": {"HSE06": -0.24, "DD-PBE0": -0.24, "r²SCAN": -0.24, "PBEsol": -0.22}, "principal_values_in_HSE06_MHz": [0.48, 0.46, -0.26], "axis_of_b_in_HSE06": "-0.65 -0.27 0.71"}, {"nucleus": "¹⁷O", "count": 1, "role": "the one with the most spin in HSE06", "place_Å": "-1.45 0.81 2.34", "neighbours": "1 O at 2.40 Å and 4 La at 2.48 to 3.04 Å", "spin_on_each_atom": {"HSE06": 0.756, "DD-PBE0": 0.746, "r²SCAN": 0.705, "PBEsol": 0.614}, "spin_in_its_sphere_in_HSE06": {"s": 0.011, "p": 0.61}, "isotropic_a_MHz": {"HSE06": -42.4, "DD-PBE0": -39.8, "r²SCAN": -82.2, "PBEsol": -23.9}, "core's_part_of_a_in_HSE06_MHz": 96.9, "axial_b_MHz": {"HSE06": -112, "DD-PBE0": -110, "r²SCAN": -105, "PBEsol": -88.4}, "principal_values_in_HSE06_MHz": [-266, 69.8, 69.1], "axis_of_b_in_HSE06": "-0.60 0.34 0.72", "quadrupole_coupling_eQVzz/h_MHz": {"HSE06": -13.1, "DD-PBE0": -12.9, "r²SCAN": -12.0, "PBEsol": -9.88}, "η_in_HSE06": 0.06}, {"nucleus": "¹⁷O", "count": 1, "place_Å": "-2.90 1.67 4.05", "from_the_nearest_atom_with_the_most_spin_Å": 2.4, "neighbours": "1 O at 2.40 Å and 4 La at 2.40 to 2.51 Å", "spin_on_each_atom": {"HSE06": 0.243, "DD-PBE0": 0.25, "r²SCAN": 0.27, "PBEsol": 0.307}, "spin_in_its_sphere_in_HSE06": {"s": 0.007, "p": 0.215}, "isotropic_a_MHz": {"HSE06": -43.7, "DD-PBE0": -42.1, "r²SCAN": -55.1, "PBEsol": -31.7}, "core's_part_of_a_in_HSE06_MHz": 34.7, "axial_b_MHz": {"HSE06": -39.9, "DD-PBE0": -40.8, "r²SCAN": -43.3, "PBEsol": -46.5}, "principal_values_in_HSE06_MHz": [-123, -3.87, -3.69], "axis_of_b_in_HSE06": "-0.57 0.34 0.75", "quadrupole_coupling_eQVzz/h_MHz": {"HSE06": -4.08, "DD-PBE0": -4.2, "r²SCAN": -4.43, "PBEsol": -5.04}, "η_in_HSE06": 0.08}, {"nucleus": "¹³⁹La", "count": 1, "place_Å": "-2.94 1.69 6.56", "from_the_nearest_atom_with_the_most_spin_Å": 4.56, "neighbours": "7 O at 2.36 to 2.88 Å", "spin_on_each_atom": {"HSE06": 0.004, "DD-PBE0": 0.004, "r²SCAN": 0.005, "PBEsol": 0.007}, "spin_in_its_sphere_in_HSE06": {"s": 0.001, "p": 0.002, "d": 0.001}, "isotropic_a_MHz": {"HSE06": 23.9, "DD-PBE0": 24.7, "r²SCAN": 28.0, "PBEsol": 19.0}, "axial_b_MHz": {"HSE06": 5.41, "DD-PBE0": 5.62, "r²SCAN": 6.75, "PBEsol": 9.35}, "principal_values_in_HSE06_MHz": [34.7, 18.6, 18.3], "axis_of_b_in_HSE06": "0.05 -0.01 1.00"}, {"nucleus": "¹³⁹La", "count": 2, "place_Å": "-0.91 2.95 3.48", "from_the_nearest_atom_with_the_most_spin_Å": 2.49, "neighbours": "7 O at 2.35 to 2.67 Å", "spin_on_each_atom": {"HSE06": -0.009, "DD-PBE0": -0.008, "r²SCAN": -0.008, "PBEsol": -0.006}, "spin_in_its_sphere_in_HSE06": {"d": -0.006}, "isotropic_a_MHz": {"HSE06": -29.8, "DD-PBE0": -29.3, "r²SCAN": -28.1, "PBEsol": -26.1}, "axial_b_MHz": {"HSE06": 1.84, "DD-PBE0": 1.82, "r²SCAN": 2.02, "PBEsol": 2.26}, "principal_values_in_HSE06_MHz": [-32.4, -30.9, -26.1], "axis_of_b_in_HSE06": "-0.03 0.86 0.51"}, {"nucleus": "¹³⁹La", "count": 1, "place_Å": "-2.86 1.66 0.44", "from_the_nearest_atom_with_the_most_spin_Å": 2.51, "neighbours": "7 O at 2.26 to 2.93 Å", "spin_on_each_atom": {"HSE06": -0.005, "DD-PBE0": -0.005, "r²SCAN": -0.005, "PBEsol": -0.004}, "spin_in_its_sphere_in_HSE06": {"d": -0.003, "f": -0.001}, "isotropic_a_MHz": {"HSE06": -15.9, "DD-PBE0": -15.4, "r²SCAN": -15.8, "PBEsol": -14.4}, "axial_b_MHz": {"HSE06": 2.18, "DD-PBE0": 2.18, "r²SCAN": 2.41, "PBEsol": 2.44}, "principal_values_in_HSE06_MHz": [-19.9, -16.3, -11.6]}, {"nucleus": "¹³⁹La", "count": 1, "place_Å": "-4.96 2.74 3.45", "from_the_nearest_atom_with_the_most_spin_Å": 4.15, "neighbours": "7 O at 2.35 to 2.99 Å", "spin_on_each_atom": {"HSE06": 0.0, "DD-PBE0": 0.0, "r²SCAN": 0.001, "PBEsol": 0.002}, "spin_in_its_sphere_in_HSE06": {"p": 0.001, "d": -0.001}, "isotropic_a_MHz": {"HSE06": 1.55, "DD-PBE0": 1.77, "r²SCAN": 2.65, "PBEsol": -1.3}, "axial_b_MHz": {"HSE06": 2.67, "DD-PBE0": 2.8, "r²SCAN": 3.39, "PBEsol": 4.5}, "principal_values_in_HSE06_MHz": [6.88, -1.3, -0.94], "axis_of_b_in_HSE06": "0.77 -0.38 0.52"}, {"nucleus": "¹³⁹La", "count": 1, "place_Å": "1.01 -0.59 3.42", "from_the_nearest_atom_with_the_most_spin_Å": 3.04, "neighbours": "7 O at 2.37 to 3.04 Å", "spin_on_each_atom": {"HSE06": 0.0, "DD-PBE0": 0.0, "r²SCAN": -0.001, "PBEsol": 0.0}, "spin_in_its_sphere_in_HSE06": {"d": -0.001}, "isotropic_a_MHz": {"HSE06": -0.61, "DD-PBE0": -0.54, "r²SCAN": -0.38, "PBEsol": -1.15}, "axial_b_MHz": {"HSE06": 1.64, "DD-PBE0": 1.65, "r²SCAN": 1.86, "PBEsol": 1.91}, "principal_values_in_HSE06_MHz": [2.67, -2.3, -2.19], "axis_of_b_in_HSE06": "0.65 -0.35 0.67"}], "agreement_between_methods": {"about": "Each is against HSE06. The overlap is 1 − Σ|s − s′|/Σ(|s| + |s′|) over all atoms, and is 1 where their spins are the same. The counts and the mean are over the shells above that have a principal value of 5 MHz or more in HSE06, and the mean is of the changes' sizes, in the principal value whose axis lies nearest to that of HSE06's largest. DD-PBE0 has nearly HSE06's share of exact exchange in this host, so their agreement is little test.", "DD-PBE0": {"overlap_of_the_atoms'_spins": 0.99, "shells_with_the_same_sign_of_a": "6 of 6", "same_strongest_shell": true, "mean_change_in_the_largest_principal_value_percent": 3}, "r²SCAN": {"overlap_of_the_atoms'_spins": 0.95, "shells_with_the_same_sign_of_a": "6 of 6", "same_strongest_shell": true, "mean_change_in_the_largest_principal_value_percent": 14}, "PBEsol": {"overlap_of_the_atoms'_spins": 0.86, "shells_with_the_same_sign_of_a": "5 of 6", "same_strongest_shell": true, "mean_change_in_the_largest_principal_value_percent": 11}}, "host_crystal": {"space_group": "P-3m1", "primitive_cell_Å": ["3.9352 0.0000 0.0000", "-1.9676 3.4080 0.0000", "0.0000 0.0000 6.1270"], "supercell_matrix": [[2, 4, 0], [2, -2, 0], [-1, -2, -2]], "nearest_image_Å": 13.6}, "run_times": ["a rough start in PBEsol or PBEsol+U, an HSE06 relaxation, and the couplings in HSE06 and then in the three other methods, in VASP (119 atoms): 12,724 s on 16 vCPUs (AMD EPYC)."]}